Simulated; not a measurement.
{"formula": "DyZn5", "space_group": "P6/mmm", "property": "electron–phonon coupling and superconductivity", "method": {"name": "Harmonic phonons and their coupling to the electrons by linear response in r²SCAN, without spin–orbit coupling, and then the isotropic Eliashberg equations, with an assumed μ* of 0.13, the conventional value (arXiv:cond-mat/9604124), which we take at the phonons' root mean square energy", "program": "our DFT code", "known_error": "In our tests on 39 superconductors it gave 0.3 to 5.5 times the measured transition temperature, and typically 1.3 times, on 20 its λ was typically 1.5 times the value inferred from experiment, and a few metals that hardly superconduct, or don't, got transitions of up to 12 K, but no crystal in those tests has 4f moments."}, "notes": ["The mesh of phonons stands for a supercell 12 Å wide. The electrons' smearing of 0.4 eV, with which the phonons were calculated, can hide a weak charge-density wave. For the sums over the Fermi surface, the phonons and their coupling were interpolated onto a much denser mesh.", "The 4f moments of Dy, which would break the pairs and could remove any transition, are left out.", "Our own script gets the gap at 0 K, which is Δ and not 2Δ, from the isotropic transition by Mitrović's fit, the coherence length from that gap, and the penetration depth from λ and the plasma energy, as means over directions for a crystal without defects.", "The remaining notes are on the crystal's structure and ground state.", "Dy is calculated as trivalent, with its 4f electrons held in the core, so their moment and levels are left out. Its PAW file is pslibrary's, regenerated with an added f projector that was set by agreement with VASP."], "caution": "Some of these results are doubtful; see the notes after them.", "structure": {"cell": {"a": 5.257, "c": 4.123}, "sites": [["Dy", "1a", 0, 0, 0], ["Zn", "2c", "1/3", "2/3", 0], ["Zn", "3g", 0.5, 0, 0.5]], "relaxed_in": "r²SCAN", "starting_structure": "a calculated one from the Materials Project"}, "values": {"electron_phonon_coupling_lambda": 0.43, "lambda_by_the_element_that_moves": {"Dy": 0.12, "Zn": 0.31}, "three_lowest_branches_share_of_lambda_percent": 39, "most_strongly_coupled_share_of_the_zone_that_gives_half_of_lambda_percent": 38, "superconducting_temperature_without_4f_moments_K": 0.33, "superconducting_temperature_at_other_mu_star_without_4f_moments_K": {"0.10": 0.69, "0.16": 0.12}, "superconducting_temperature_anisotropic_without_4f_moments_K": 0.38, "superconducting_temperature_by_mcmillans_formula_without_4f_moments_K": 0.37, "superconducting_temperature_by_allen_and_dynes_formula_without_4f_moments_K": 0.38, "superconducting_gap_without_4f_moments_meV": 0.05, "london_penetration_depth_without_4f_moments_nm": 44, "coherence_length_without_4f_moments_nm": 2300, "sommerfeld_coefficient_with_phonon_enhancement_mJ_per_K2_per_mol_of_formula_units": 5.8, "states_of_both_spins_at_fermi_level_per_eV_per_atom": 0.29, "plasma_energy_eV": 5.3, "root_mean_square_fermi_speed_1e6_m_per_s": 0.79, "coupling_weighted_logarithmic_mean_phonon_energy_meV": 11, "coupling_weighted_root_mean_square_phonon_energy_meV": 14, "lambda_times_mean_square_phonon_energy_meV2": 79, "phonon_energy_below_which_half_of_lambda_lies_meV": 11, "highest_phonon_energy_meV": 34}, "ground_state": {"method": "r²SCAN", "program": "our DFT code", "energy_above_hull_meV_per_atom": 0, "magnetic_order_without_4f_moments": "none"}, "notes_on_the_results": {"notes": ["The anisotropic transition temperature is from equations that let the gap vary over the Fermi surface, and follow the density of states away from the Fermi level. At a quarter of that temperature, the middle 90% of the states at the Fermi level have gaps of 0.039 to 0.073 meV, a spread of 63% of their mean. With a transition under 1 K, that spread is unsure, and isn't among the values.", "With an eighth of the points on the mesh for the Fermi surface, λ comes out within 1%, and the transition within 0.1 K. The full mesh's density of states is within 3% of the converged one. The phonons' own mesh wasn't refined. The phonons were calculated directly at none of the wavevectors that would double the primitive cell, so an instability there could be missed.", "The remaining notes are on the crystal's structure and ground state.", "Learned potentials relaxed some other structures of this formula and put them higher, and DFT didn't calculate them, so one may still be lower."]}, "run_times": {"this_property": ["Our DFT code, r²SCAN single point, 2 runs (6 atoms): 8 s (150 k-points) and 16 s (1,200 k-points) on 4 vCPUs (Intel Xeon).", "Our DFT code, r²SCAN relaxation (6 atoms, 441 k-points, 4 steps): 14 s on 4 vCPUs (Intel Xeon).", "Our DFT code, r²SCAN DFPT electron–phonon coupling with its ground state, Boltzmann resistivity and Eliashberg equations (6 atoms, 9×9×9 k-mesh, 3×3×3 q-mesh, 20×20×20 fine k- and q-mesh): 3.6 min on 60 vCPUs (AMD EPYC).", "Together these used 3.7 vCPU-hours."]}}